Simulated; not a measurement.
{"formula": "Cs2LiNiCl6", "space_group": "P-3m1", "property": "magnetic ground state among collinear orders", "method": {"name": "r²SCAN+U+rVV10 (U = 2.4 eV on Ni)", "program": "dft", "known_error": "On oxides and halides with a U in our tests, it told rightly whether a magnet has a net moment or is an antiferromagnet in 158 of 184, missed measured ordered moments by 0.3 μB on average, and gave an order to 10 of 11 that really have none. Its competing phases and elements may have used any of our builds. Put on one zero, their energies agreed within 0.13 meV per atom in nine of ten, but about one magnetic run in fifty ended in another state."}, "notes": ["The moments are spins alone, and a site's is that within a sphere whose radius is about 0.4 of its atom's shortest bond.", "The polarisation is averaged over about 0.1 eV."], "caution": "Some of these results are doubtful; see the notes after them.", "structure": {"cell": {"a": 7.034, "c": 5.975}, "sites": [["Cs", "2d", "1/3", "2/3", 0.2445], ["Li", "1a", 0, 0, 0], ["Ni", "1b", 0, 0, 0.5], ["Cl", "6i", 0.1565, 0.8435, 0.7291]], "relaxed_in": "r²SCAN+U+rVV10 (U = 2.4 eV on Ni)", "starting_structure": "a calculated one, made by putting other elements into a structure from the Materials Project or the Crystallography Open Database and relaxing it with the learned potential PET-OMat"}, "values": {"magnetic_order": "ferromagnetic", "kind_of_order_is_decided_in_this_method": false, "net_moment_μB_per_formula_unit": 1.0, "magnetisation_T": 0.046, "site_moments_μB": {"Ni": 1.34, "Cl": -0.05}, "spin_polarisation_at_fermi_level_percent": 100, "whole_band_gap_of_the_insulating_spin_eV": 2.83, "list_of_orders": [{"order": "parallel spins", "energy_meV_per_magnetic_atom": 0}, {"order": "spins opposed in all of the Ni–Ni pairs at 5.98 Å and none at 7.03 Å", "energy_meV_per_magnetic_atom": 0.7}, {"order": "spins opposed in none of the Ni–Ni pairs at 5.98 Å and 1/3 at 7.03 Å", "energy_meV_per_magnetic_atom": 23}, {"order": "spins opposed in none of the Ni–Ni pairs at 5.98 Å and 2/3 at 7.03 Å", "energy_meV_per_magnetic_atom": 51}]}, "ground_state": {"method": "r²SCAN+U+rVV10", "program": "dft", "energy_above_hull_meV_per_atom": 43}, "notes_on_the_results": {"notes": ["By their coarse meshes of k-points, the list's energies can be several meV off.", "The magnetic order is undecided, since the lowest states are too close to rank with confidence. One of them has opposed spins and no net moment, and the values are for another.", "This is the lowest state found from eight collinear starts. The list's distances and energies, per Ni, are from rougher runs with fewer k-points, on the structure relaxed from parallel spins. With the full k-points, and relaxed only where that promised a gain, the best other state lies 0.4 meV per Ni higher. The list leaves out further states, from +52 up.", "The electrons with a U may settle in several states, and this is the lowest that a search found in this cell.", "It is a half-metal, with its gap in the minority spin.", "The crystal comes out as a metal with its U, which suits insulators: a U favours moments, and an order of charges or orbitals that would open a gap can be missed."]}}